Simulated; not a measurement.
{"formula": "Fr2TlYI6", "space_group": "Fm-3m", "property": "electric field gradients and quadrupole couplings", "method": {"name": "r²SCAN+rVV10", "program": "dft", "known_error": "In our tests on 74 crystals, 83 quadrupole couplings of various elements lay typically 10% from the measured ones, and within 25% four times in five, though small ones can be far off."}, "notes": ["The gradients are for atoms at rest. Vzz is the tensor's principal value of largest size. A coupling is the size of eQVzz/h, for the isotope's tabulated quadrupole moment Q (Stone, IAEA, INDC(NDS)-0833, 2021).", "Spin–orbit coupling is left out, which can move the gradients at and beside Tl and I. In our tests it moved some heavy elements' by next to nothing, and Bi's in Bi₂Se₃ by over half.", "The remaining notes are on the crystal's structure and ground state.", "Nearly all the compounds of Fr from which the hull is built are copies of like elements' compounds, so a missing competing phase is likelier than usual.", "The gap of a halide in r²SCAN+rVV10 is typically 25 to 35% too narrow, by our tests.", "With spin–orbit coupling a gap in r²SCAN+rVV10 is usually too narrow, so it needn't be nearer the real one than the gap without."], "values": {"sites": {"Fr": {"Vzz_1e21_V_per_m2": 0.0}, "Tl": {"Vzz_1e21_V_per_m2": 0.0}, "Y": {"Vzz_1e21_V_per_m2": 0.0}, "I": {"Vzz_1e21_V_per_m2": 16.1, "asymmetry": 0.0, "Vzz_axis": "along ⟨100⟩ (along its bonds to Tl and Y)", "isotope": "127I", "quadrupole_coupling_size_MHz": 268, "highest_NQR_line_MHz": 80.5}}}, "structure": {"cell": {"a": 12.57}, "sites": [["Fr", "8c", 0.25, 0.25, 0.25], ["Tl", "4a", 0, 0, 0], ["Y", "4b", 0.5, 0.5, 0.5], ["I", "24e", 0.2616, 0, 0]], "relaxed_in": "r²SCAN+rVV10", "starting_structure": "a guess, made by putting other elements into another crystal's structure, with its cell estimated from like compounds, by learned potentials and a fit to DFT's volumes"}, "ground_state": {"method": "r²SCAN+rVV10", "program": "dft", "energy_above_hull_meV_per_atom": 41, "magnetic_order": "none"}, "notes_on_the_results": {"notes": ["Among the atoms of I, Vzz lies along 3 different directions.", "By Löwdin's projections, I's p orbital along the axis of Vzz holds 1.69 electrons, and the two across it 1.88 each on average. These counts move charge from anions to cations, so they compare only between sites with like neighbours, and to about 0.03 electron. In our tests an imbalance of under 0.2 electron followed the gradient poorly."]}, "run_times": {"this_property": ["r²SCAN+rVV10 single point with electric field gradients (10 atoms, 5×5×5 k-mesh): 43 s on 4 vCPUs (Intel Xeon).", "r²SCAN+rVV10 single point (10 atoms, 5×5×5 k-mesh): 61 s on 4 vCPUs (Intel Xeon).", "Together these used 6.9 vCPU-minutes."]}}